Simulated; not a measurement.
{"formula": "C5H9N9O2S", "space_group": "P-1", "property": "band gap under pressure", "method": {"name": "r²SCAN+rVV10, from cells of slightly less and more volume with the shape and atoms relaxed, at 0 K", "program": "dft", "known_error": "In our tests of r²SCAN on nine mostly stiff crystals without moments, the gap's dE/d ln V was on average 1.0 eV from the measured one and its dE/dP 7 meV per GPa, though a soft crystal's error per GPa can be many times that."}, "notes": ["Its molecules, chains or layers are only weakly bound to one another, so the modulus, and any slope per GPa, is rough.", "The remaining notes are on the crystal's structure and ground state.", "In a crystal of molecules, the gap in r²SCAN+rVV10 was typically 35 to 45% narrower than by G₀W₀ in our tests."], "values": {"gap_slope_with_pressure_meV_per_GPa": -102, "gap_slope_with_log_volume_eV": 1.57, "least_direct_gap_slope_with_log_volume_eV": 1.03, "hydrostatic_bulk_modulus_GPa": 15.4}, "structure": {"cell": {"a": 4.359, "b": 10.285, "c": 12.067, "alpha": 67.63, "beta": 84.34, "gamma": 90.44}, "sites": [["C", "2i", 0.0239, 0.2321, 0.2715], ["C", "2i", 0.0645, 0.7235, 0.629], ["C", "2i", 0.0686, 0.2111, 0.4837], ["C", "2i", 0.3439, 0.8306, 0.1143], ["C", "2i", 0.3517, 0.5676, 0.1109], ["H", "2i", 0.1199, 0.6959, 0.3899], ["H", "2i", 0.0936, 0.8166, 0.1232], ["H", "2i", 0.1012, 0.5581, 0.13], ["H", "2i", 0.3638, 0.0746, 0.3323], ["H", "2i", 0.415, 0.9014, 0.1559], ["H", "2i", 0.419, 0.6239, 0.0148], ["H", "2i", 0.4379, 0.8685, 0.0197], ["H", "2i", 0.4547, 0.4655, 0.1434], ["H", "2i", 0.4858, 0.5058, 0.5993], ["O", "2i", 0.3441, 0.5854, 0.56], ["O", "2i", 0.3251, 0.6057, 0.316], ["N", "2i", 0.0243, 0.2374, 0.5851], ["N", "2i", 0.0571, 0.2158, 0.0997], ["N", "2i", 0.0877, 0.7181, 0.8347], ["N", "2i", 0.2017, 0.155, 0.6645], ["N", "2i", 0.2315, 0.1374, 0.2685], ["N", "2i", 0.2589, 0.6246, 0.6524], ["N", "2i", 0.2492, 0.1286, 0.1607], ["N", "2i", 0.273, 0.112, 0.5011], ["N", "2i", 0.3497, 0.0804, 0.6127], ["S", "2i", 0.4959, 0.3344, 0.8111]], "relaxed_in": "r²SCAN+rVV10", "starting_structure": "a measured one from the Crystallography Open Database"}, "ground_state": {"method": "r²SCAN+rVV10", "program": "dft", "energy_above_hull_meV_per_atom": 359, "band_gap_eV": 2.59, "magnetic_order": "none"}, "notes_on_the_results": {"notes": ["With 2% less and more volume (steps of 0.02 in ln V), and the shape and atoms relaxed, the pressure changes by +0.33 and −0.28 GPa, which is a bulk modulus of 15.4 GPa. Each 1% of volume changes a by 0.52%, b by 0.29% and c by 0.23%, and the angles too.", "The r²SCAN+rVV10 gap changes by −32 meV when squeezed and by +31 meV when stretched, so dE/d ln V is 1.57 eV and dE/dP is −101.9 meV per GPa.", "The least direct gap changes by −21 meV when squeezed and by +20 meV when stretched, so its dE/d ln V is 1.03 eV and its dE/dP is −66.8 meV per GPa."]}, "run_times": {"this_property": ["r²SCAN+rVV10 relaxation in a fixed cell, 11 runs (52 atoms, 84 k-points): from 25 s (1 step) to 3.2 min (11 steps) on 16 vCPUs (Intel Xeon), summing to 19 min.", "r²SCAN+rVV10 single point with band energies, 3 runs (52 atoms, 20 k-points, bands at 48 k-points): 11 to 22 s each on 16 vCPUs, summing to 48 s.", "Together these used 5.2 vCPU-hours."]}}